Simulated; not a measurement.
{"formula": "Cs2PtH4", "space_group": "P4_2/mnm", "property": "elastic stiffness", "method": {"name": "r²SCAN, from the stresses under strains of about 1% with the atoms relaxed, at 0 K", "program": "dft", "known_error": "In our tests of r²SCAN on semiconductors and insulators without moments, the bulk modulus was typically 6% from the measured one (167 crystals), and the shear modulus 4%, mostly too high (57)."}, "notes": ["The constants are the independent ones, in Voigt's notation, with x along a and y in the plane of a and b.", "The first three moduli are a polycrystal's, as Hill's means of Reuss's and Voigt's bounds, and they give the sound speeds and the Debye temperature. The hydrostatic bulk modulus is a single crystal's, in the limit of zero pressure. The minimum conductivity is Cahill's estimate of what vibrations alone would carry in the same solid fully disordered, at high temperature, and isn't the crystal's.", "An elastically stable crystal can still have unstable vibrations.", "The values leave out spin–orbit coupling.", "The remaining notes are on the crystal's structure and ground state.", "The gap in r²SCAN is typically 20 to 30% too narrow, by our tests.", "With spin–orbit coupling a gap in r²SCAN is usually too narrow, so it needn't be nearer the real one than the gap without."], "values": {"bulk_modulus_GPa": 13.7, "shear_modulus_GPa": 5.1, "young_modulus_GPa": 13.6, "poisson_ratio": 0.33, "elastically_stable": true, "elastic_constants_GPa": {"C11": 23.7, "C12": 10.6, "C13": 9.3, "C33": 18.5, "C44": 4.0, "C66": 5.9}, "density_g_per_cm3": 4.58, "hydrostatic_bulk_modulus_GPa": 13.6, "bulk_modulus_bounds_GPa": [13.6, 13.8], "shear_modulus_bounds_GPa": [5.0, 5.2], "universal_anisotropy_index": 0.29, "bulk_over_shear_modulus": 2.69, "young_moduli_along_x_y_z_GPa": [17.2, 17.2, 13.5], "linear_compressibilities_along_x_y_z_per_TPa": [19.9, 19.9, 34.0], "longitudinal_sound_speed_km_per_s": 2.11, "transverse_sound_speed_km_per_s": 1.05, "mean_sound_speed_km_per_s": 1.18, "debye_temperature_K": 122, "minimum_lattice_thermal_conductivity_W_per_m_K": 0.28}, "structure": {"cell": {"a": 6.195, "c": 8.779}, "sites": [["Cs", "4d", 0, 0.5, 0.25], ["Pt", "2a", 0, 0, 0], ["H", "4e", 0, 0, 0.1878], ["H", "4f", 0.1883, 0.1883, 0]], "relaxed_in": "r²SCAN", "starting_structure": "a calculated one from the Materials Project"}, "ground_state": {"method": "r²SCAN", "program": "dft", "energy_above_hull_meV_per_atom": 0, "magnetic_order": "none"}, "run_times": {"this_property": ["r²SCAN relaxation in a fixed cell for the elastic constants, 4 runs (14 atoms, 64 k-points): from 8 s (4 steps) to 16 s (5 steps) on 16 vCPUs (AMD EPYC), summing to 50 s.", "r²SCAN relaxation in a fixed cell for the elastic constants (14 atoms, 64 k-points, 1 step): 12 s on 4 vCPUs (AMD EPYC).", "Together these used 14 vCPU-minutes."]}}